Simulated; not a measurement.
{"formula": "SrAg2Ga", "space_group": "P6_3/mmc", "property": "orbital make-up of the electronic states", "method": {"name": "r²SCAN, with Löwdin's projections of the states", "program": "our DFT code", "known_error": "In our tests on 61 crystals, our DFT code and VASP agreed within 0.05 eV on a centre and 1 point on a share nine times in ten, but another choice of orbitals often changes a share by 10 to 60% of itself, and typically moves a centre by 0.1 eV, or by 0.3 for an early metal's d and 0.7 for a metal's p."}, "notes": ["Our DFT code projects the states on free atoms' orbitals, made orthogonal by Löwdin's method, and our own script averages over energy, so counts and shares are approximate.", "A shell's centre is the mean energy of the middle 80% of its filled states, over all its element's atoms, and its marks are the means around their 10% and 90% points. Its count includes its share of the bonds, so a formally empty shell has one too.", "Energies are from the Fermi level, and states are counted down to −12 eV, or −17 for Ga 4s and Ga 4p. A shell may have gaps between its marks, so its centre is a mean and needn't be a level. Weight in a distant band can pull a mark far out, and the centre too.", "Densities of states are of both spins, and are converged to about 5%, except beside narrow peaks and in dips. Those at the Fermi level are averaged over about 0.1 eV, so beside a steep edge they take in its tail.", "The rest of the states lies in shells that aren't named, such as most elements' outer s, or in no orbital, as between the atoms. Most metals' empty p shells aren't projected on, so their neighbours' counts and shares take in part of that weight.", "The empty d shell of Sr is projected on for the shares, and not for the counts.", "The d shell of Sr is wide enough to take in part of the neighbours' states, so its weight at the Fermi level can be too high."], "caution": "The crystal's structure or ground state is in some doubt; see the notes after the results.", "structure": {"cell": {"a": 4.57, "c": 10.75}, "sites": [["Sr", "2c", "1/3", "2/3", 0.25], ["Ag", "4f", "1/3", "2/3", 0.5511], ["Ga", "2a", 0, 0, 0]], "relaxed_in": "r²SCAN", "starting_structure": "a guess, made by putting other elements into a known structure and scaling its cell"}, "values": {"filled_shells": {"Ag 4d": {"electrons_per_atom": 9.8, "centre_eV": -5.19, "lower_mark_eV": -6.0, "upper_mark_eV": -4.4}, "Ga 4s": {"electrons_per_atom": 1.5, "centre_eV": -6.41, "lower_mark_eV": -8.1, "upper_mark_eV": -1.8}, "Ga 4p": {"electrons_per_atom": 3.0, "centre_eV": -2.2, "lower_mark_eV": -5.8, "upper_mark_eV": -0.3}}, "states_at_the_fermi_level_per_eV_per_atom": 0.45, "mean_states_per_eV_per_atom_in_ranges_from_the_fermi_level": {"−1.5 to 0 eV": 0.42, "−0.3 to 0 eV": 0.48, "0 to 0.3 eV": 0.44, "0 to 1.5 eV": 0.43}, "shares_at_the_fermi_level_percent": {"Ga 4p": 48, "Sr 4d": 24, "Ag 4d": 7, "Ga 4s": 3, "the rest": 18}, "states_at_the_fermi_level_per_eV_per_atom_of_its_element": {"Sr 4d": 0.43, "Ag 4d": 0.064, "Ga 4s": 0.05, "Ga 4p": 0.86}}, "ground_state": {"method": "r²SCAN", "program": "our DFT code", "energy_above_hull_meV_per_atom": 86, "magnetic_order": "none"}, "notes_on_the_results": {"notes": ["Within 1.5 eV of the Fermi level the density of states, per eV and atom and averaged over about 0.1 eV, is highest (0.55) at +0.80 eV. It stays above half of that from −1.88 to +1.33 eV, which reaches beyond those 1.5 eV. Within 1.5 eV of the Fermi level it is lowest (0.23) at the upper end of that range.", "The remaining notes are on the crystal's structure and ground state.", "The crystal's relaxation moved far from the starting structure.", "Another structure of this formula, one from Alexandria in space group Pnma, lies 37 meV per atom below the crystal."]}, "run_times": {"this_property": ["Our DFT code, r²SCAN single point with density of states, 2 runs (8 atoms, 324 k-points, 1,734-point k-mesh for the density of states): 32 to 46 s each on 4 vCPUs.", "Of these, the runs added for the analysis of the shells (methods run: r²SCAN) used 3.1 vCPU-minutes.", "Of these, the runs added for the analysis of the Fermi level (methods run: r²SCAN) used 2.1 vCPU-minutes.", "A calculation may also rest on runs that weren't added for it."]}}